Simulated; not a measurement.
{"formula": "LaNiSi2", "space_group": "Cmmm", "property": "relaxed structure and formation energy", "method": {"name": "r²SCAN", "program": "dft", "known_error": "On alloys and other crystals with few anions or none in our tests, it missed measured formation enthalpies by 0.05 eV per atom and volumes by 1.5% on average. Its competing phases and elements may have used any of our builds. Put on one zero, their energies agreed within 0.13 meV per atom in nine of ten, but about one magnetic run in fifty ended in another state."}, "notes": ["A learned potential took the relaxation's first steps, and DFT finished it. No distortion of lower symmetry was looked for, except any that an order of spins or orbitals brings, so the crystal may be unstable against one.", "The hull is built from a list of measured and predicted phases of these elements, in the same method. Most of those were relaxed by a learned potential and then loosely by DFT, which in a few left the potential's cell as it was.", "In our tests the cohesive energies of 22 transition metals missed by 0.4 eV per atom on average, and a compound carries its elements' errors in proportion.", "The states at the Fermi level are averaged over about 0.1 eV.", "A label such as Si1 counts that element's sites, in the structure's order.", "The formation energy is relative to double hcp La, ferromagnetic fcc Ni and diamond Si."], "values": {"formation_energy_eV_per_atom": -0.762, "energy_above_hull_meV_per_atom": 69, "cohesive_energy_eV_per_atom": 5.24, "band_gap_eV": 0.0, "states_at_fermi_level_per_eV_per_atom": 0.47, "unenhanced_sommerfeld_coefficient_mJ_per_K2_per_mol_of_atoms": 1.11, "density_g_per_cm3": 5.82, "volume_Å3_per_atom": 18.1, "magnetic_order": "none", "dimensions_of_bonding": 3, "is_polar": false, "nearest_neighbours_Å": {"Ni–Si": 2.33, "La–Si": 3.13}, "neighbours": {"La": "10 Si (4 at 3.13, 2 at 3.18 and 4 at 3.23 Å) and 4 Ni at 3.18 Å", "Ni": "5 Si (1 at 2.33, 2 at 2.36 and 2 at 2.44 Å), 1 Ni at 2.42 Å and 4 La at 3.18 Å", "Si1": "4 Ni at 2.44 Å, 4 Si at 2.93 Å and 4 La at 3.18 Å", "Si2": "4 Ni at 2.36 Å, 4 Si at 2.93 Å and 4 La at 3.23 Å", "Si3": "1 Ni at 2.33 Å, 2 Si at 2.43 Å and 6 La (4 at 3.13 and 2 at 3.23 Å)"}, "lowest_mixture_of_other_formulas": [{"formula": "La2Ni3Si5", "space_group": "Ibam", "share_of_atoms": 0.625, "formation_energy_eV_per_atom": -0.765, "structure_is_by_analogy": true}, {"formula": "La2NiSi3", "space_group": "P6/mmm", "share_of_atoms": 0.375, "formation_energy_eV_per_atom": -0.876, "structure_is_by_analogy": true}], "energy_above_that_mixture_meV_per_atom": 45}, "structure": {"cell": {"a": 4.058, "b": 16.837, "c": 4.238}, "sites": [["La", "4i", 0, 0.3549, 0], ["Ni", "4j", 0, 0.0717, 0.5], ["Si", "2a", 0, 0, 0], ["Si", "2c", 0.5, 0, 0.5], ["Si", "4j", 0, 0.2101, 0.5]], "relaxed_in": "r²SCAN", "before_relaxation": {"source": "a calculated one from the Alexandria database", "space_group": "Cmmm", "cell": {"a": 4.065, "b": 16.932, "c": 4.231}, "sites": [["La", "4i", 0, 0.3548, 0], ["Ni", "4j", 0, 0.0727, 0.5], ["Si", "2a", 0, 0, 0], ["Si", "2c", 0.5, 0, 0.5], ["Si", "4j", 0, 0.2104, 0.5]]}}, "notes_on_the_results": {"notes": ["The crystal lies 69 meV per atom above another structure of this formula, one from the Materials Project in space group Cmcm. That structure has a formation energy of −0.832 eV per atom and 18.0 Å³ per atom, and is listed with 8 atoms in its primitive cell. On its own mesh of k-points, that structure's gap is zero in r²SCAN. The Materials Project or the COD lists a sample in that space group.", "No lower state came from starting with parallel or opposed spins. The first, coarse run had moments, which died in the relaxation."]}, "run_times": {"relaxation_and_ground_state": ["The learned potential PET-OMat, first guess at the structure, which DFT may not use (8 atoms): 10 s on 4 vCPUs (AMD EPYC).", "r²SCAN single point, 9 runs (8 atoms): from 9 s (280 k-points, light settings) to 33 s (280 k-points, spin-polarised, light settings) on 4 vCPUs (Intel Xeon), summing to 3.0 min.", "r²SCAN single point, 4 runs (16 atoms, spin-polarised, light settings): from 14 s (135 k-points) to 19 s (144 k-points) on 16 vCPUs (Intel Xeon), summing to 66 s.", "r²SCAN relaxation, 2 runs (8 atoms, 270 k-points, spin-polarised, 6 steps): 15 to 28 s each on 16 vCPUs (Intel Xeon).", "r²SCAN single point with band energies (8 atoms, 320 k-points, bands at 281 k-points): 9 s on 16 vCPUs (Intel Xeon).", "Together these used 44 vCPU-minutes."]}}